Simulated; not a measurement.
{"material": "amorphous SiO₂/largely crystalline HfO₂ with an oxide layer of 75% Na and 25% Ta", "family": "dipole layers between amorphous silica and largely crystalline hafnia", "design": {"dopant": "Na", "codopant": "Ta", "share": 25}, "added_cations_1e14_per_cm2": {"Na": 5.44, "Ta": 1.81}, "method": "Learned potentials made this structure. NEP89 quenched the two films, and PET-MAD relaxed them, and then, with every mass set to 25 u, melted the middle of the stack at 5000 K, held it at 3200 K for 4.5 ps, cooled it to 1400 K in 9 ps and then to 100 K, and relaxed it. r²SCAN at 500 eV (PAW, Γ point, dipole correction) then relaxed it for up to 12 steps, towards 0.12 eV/Å. Atoms tagged 0 stayed where the potentials put them, and those tagged 2 moved as one body. The undoped stacks' and crystalline oxides' values were calculated beforehand in the DFT code, with the same PAW files. A threshold shift is the vacuum step of a blank, which is the same stack with a layer of HfO₂, less this stack's.", "check_against_measurements": "This method missed its check: for six elements, differences between mean shifts were 0.32 V off, where 0.25 was allowed and predicting no change gives 0.44. That supports a large change's direction, and not its size. The other quantities are unchecked. No measured shift was compared for Na.", "limits": "There is no silicon channel, gate metal or fixed charge, and the layer was put at the interface by hand. The potentials have no explicit long-range electrostatics. PET-MAD's energies favour large dipoles more than r²SCAN's do, so it probably exaggerates differences between layers. The slab's free faces can set its gap. The melt's height is fixed by an assumed volume for each oxide, which the added thickness mostly repeats.", "note": "This is one small glass. Its step scatters from glass to glass by 0.6 to 1.2 V, depending on the layer, so only the mean of many is a prediction. A state's shares are as the DFT code divides it among the atoms, and another division would give other shares.", "zero_of_the_shifts": "The blank only adds HfO₂ to HfO₂, which should shift nothing, yet its vacuum step lies 0.26 ± 0.05 V from that of the stack with no layer, for an unknown cause. So the zero of these shifts is unsure by about that much, and those from the blank were mostly more negative than the measured ones.", "threshold_shift_of_all_cells_V": {"mean": -1.334, "standard_error": 0.088, "cells": 127, "mean_from_the_stack_with_no_layer": -1.066}, "r2SCAN": {"vacuum_step_hafnia_less_silica_eV": -0.647, "slab_gap_eV": 3.793, "highest_filled_state_shares": {"O": 0.94, "Si": 0.06, "Hf": 0.0, "Na": 0.0, "Ta": 0.0}, "lowest_empty_state_shares": {"O": 0.47, "Si": 0.02, "Hf": 0.2, "Na": 0.1, "Ta": 0.21}, "threshold_shift_V": -0.303, "largest_force_left_eV_per_angstrom": 0.375, "dopants": {"Na": {"effective_coordination_number": 3.51, "oxygen_bond_angstrom": 2.377, "share_of_its_oxygens_on_Si": 0.41, "share_of_its_oxygens_on_Hf": 0.47}, "Ta": {"effective_coordination_number": 4.44, "oxygen_bond_angstrom": 1.922, "share_of_its_oxygens_on_Si": 0.0, "share_of_its_oxygens_on_Hf": 0.75}}, "Si_O_Si_bridges": 47, "oxygens_on_one_Si": 2, "O_O_bonds": 0}, "structure_from_the_learned_potentials": {"cell_angstrom": [10.5, 10.5, 29.0], "elements": "O O O O Si O O Si O O O Si O O Si O O Si O O O O O O O O O O Si O Si O Si O O Si O Si O O O O Si O Si O O Si O O Si Si Si O O Si O O O O O Si Si O Si Si O Si Si Si O O O O O O O O O O Hf Hf Hf Hf Hf O Hf O O Hf Hf O O O O O O O O Hf O O O Hf Hf O Hf O O Hf Hf O Hf O O Hf O O O O O O Hf O O Hf Hf Hf O O Hf Hf Hf O Hf O O O O O O O O O O Na O O O Ta Ta O O O Na Na Na O Na Na", "tags": "0100001010110000100011001011011001110111011010101010100011111110001101102121212122212111221212222211221212211112222121111221121121112222111112211111111111111111", "positions_angstrom": [[1.927, 1.31, 7.833], [9.315, 10.39, 12.029], [3.949, 4.829, 6.062], [0.362, 1.265, 5.712], [1.901, 1.433, 6.2], [4.692, 8.739, 5.578], [6.638, 6.265, 12.56], [2.369, 4.428, 6.192], [1.083, 1.326, 12.216], [0.579, 6.617, 7.636], [0.696, 6.485, 11.877], [5.179, 5.544, 12.891], [9.398, 4.539, 7.413], [5.057, 4.369, 8.263], [8.849, 8.543, 6.258], [2.846, 0.21, 5.686], [1.056, 9.128, 12.166], [0.757, 1.27, 8.95], [10.086, 7.746, 5.537], [2.122, 8.178, 6.057], [7.781, 1.815, 10.877], [8.856, 5.346, 11.793], [7.41, 8.107, 5.625], [7.438, 3.297, 8.638], [5.154, 2.781, 10.185], [5.612, 6.641, 6.872], [4.902, 7.876, 9.703], [2.448, 7.76, 10.458], [5.364, 5.053, 6.832], [0.559, 3.938, 12.074], [4.539, 2.746, 11.656], [6.166, 9.104, 7.696], [8.04, 3.655, 7.161], [2.945, 3.123, 11.677], [0.02, 5.118, 9.731], [8.792, 8.346, 9.439], [9.86, 1.13, 8.145], [0.362, 0.012, 11.617], [4.638, 1.199, 12.189], [0.98, 2.576, 9.892], [2.357, 2.89, 5.639], [8.213, 9.796, 9.788], [7.484, 5.994, 11.177], [6.804, 4.389, 6.351], [1.405, 2.702, 11.445], [1.598, 4.3, 7.648], [4.268, 9.049, 11.969], [5.981, 8.136, 6.388], [6.727, 10.038, 11.927], [1.528, 5.65, 5.437], [5.2, 10.337, 11.483], [9.491, 1.085, 6.558], [6.102, 3.799, 9.375], [8.904, 10.156, 6.106], [3.611, 9.394, 7.884], [0.962, 7.053, 6.119], [5.188, 3.906, 12.586], [10.286, 8.093, 10.053], [7.872, 7.235, 10.225], [0.75, 0.052, 10.025], [6.562, 5.001, 10.347], [7.994, 0.31, 11.083], [3.966, 7.714, 11.014], [8.875, 8.168, 7.832], [4.966, 9.235, 8.775], [0.256, 5.11, 8.151], [4.151, 6.322, 11.824], [10.387, 5.195, 11.317], [3.306, 9.262, 6.284], [0.979, 7.877, 11.098], [5.081, 10.435, 9.858], [8.444, 2.309, 6.338], [2.562, 6.53, 23.501], [2.534, 0.069, 19.847], [2.558, 1.281, 23.504], [0.502, 3.125, 18.49], [6.059, 8.97, 23.559], [7.759, 5.574, 17.736], [4.306, 1.32, 21.549], [9.639, 7.862, 15.741], [9.56, 5.159, 22.029], [4.31, 2.574, 23.133], [0.811, 7.822, 23.131], [9.625, 4.579, 18.048], [7.808, 7.823, 23.131], [5.818, 7.675, 18.78], [0.978, 7.145, 16.262], [7.349, 0.735, 17.641], [7.809, 1.323, 21.548], [0.81, 2.572, 23.132], [0.962, 1.417, 19.489], [2.56, 8.971, 23.563], [3.007, 7.948, 18.957], [0.811, 4.044, 21.743], [0.806, 1.322, 21.547], [2.56, 3.722, 23.561], [9.558, 6.527, 23.501], [7.807, 6.573, 21.546], [1.598, 0.87, 17.586], [2.46, 9.438, 17.863], [6.058, 6.529, 23.501], [9.56, 3.718, 23.554], [0.514, 8.83, 17.735], [2.562, 10.409, 22.034], [9.151, 9.263, 17.033], [6.059, 1.28, 23.504], [6.059, 5.159, 22.03], [0.861, 5.558, 17.522], [1.03, 6.228, 14.645], [7.684, 6.731, 19.384], [4.307, 1.42, 19.332], [7.809, 9.296, 21.743], [6.06, 10.409, 22.034], [9.56, 8.967, 23.554], [6.06, 3.721, 23.558], [7.728, 1.476, 19.507], [4.307, 6.57, 21.544], [9.346, 5.478, 19.804], [6.123, 0.075, 19.862], [2.653, 2.599, 19.67], [6.097, 5.382, 19.879], [4.309, 4.044, 21.744], [4.309, 7.821, 23.131], [9.581, 0.606, 19.791], [4.39, 10.388, 17.827], [7.81, 2.574, 23.132], [6.22, 9.469, 17.995], [6.056, 4.044, 18.167], [4.31, 9.294, 21.744], [2.701, 5.228, 19.866], [2.556, 4.039, 18.197], [4.193, 6.538, 19.454], [9.561, 10.409, 22.031], [0.813, 9.295, 21.745], [2.56, 5.159, 22.031], [7.809, 4.045, 21.742], [8.215, 8.587, 18.713], [8.222, 3.088, 18.447], [4.34, 5.344, 17.766], [6.605, 3.32, 16.358], [9.642, 0.69, 16.508], [9.56, 1.277, 23.504], [0.809, 6.57, 21.547], [7.118, 9.032, 16.296], [4.307, 2.862, 17.837], [4.477, 3.455, 15.392], [2.104, 3.35, 16.264], [7.603, 1.343, 14.666], [5.991, 2.626, 19.636], [0.805, 1.96, 16.169], [8.038, 2.037, 16.216], [9.633, 3.231, 16.045], [4.608, 5.664, 14.345], [2.65, 8.376, 16.133], [2.439, 9.654, 14.079], [4.582, 6.977, 16.059], [7.581, 9.721, 14.07], [1.414, 1.048, 14.794], [9.328, 6.006, 14.237], [2.355, 5.167, 13.404]]}, "structure_after_r2SCAN": {"cell_angstrom": [10.5, 10.5, 29.0], "elements": "O O O O Si O O Si O O O Si O O Si O O Si O O O O O O O O O O Si O Si O Si O O Si O Si O O O O Si O Si O O Si O O Si Si Si O O Si O O O O O Si Si O Si Si O Si Si Si O O O O O O O O O O Hf Hf Hf Hf Hf O Hf O O Hf Hf O O O O O O O O Hf O O O Hf Hf O Hf O O Hf Hf O Hf O O Hf O O O O O O Hf O O Hf Hf Hf O O Hf Hf Hf O Hf O O O O O O O O O O Na O O O Ta Ta O O O Na Na Na O Na Na", "tags": "0100001010110000100011001011011001110111011010101010100011111110001101102121212122212111221212222211221212211112222121111221121121112222111112211111111111111111", "positions_angstrom": [[1.927, 1.31, 7.833], [9.312, 10.523, 12.01], [3.949, 4.829, 6.062], [0.362, 1.265, 5.712], [1.901, 1.433, 6.2], [4.692, 8.739, 5.578], [6.601, 6.349, 12.445], [2.369, 4.428, 6.192], [1.131, 1.285, 12.269], [0.579, 6.617, 7.636], [0.623, 6.51, 11.963], [5.175, 5.645, 12.849], [9.398, 4.539, 7.413], [5.057, 4.369, 8.263], [8.849, 8.543, 6.258], [2.846, 0.21, 5.686], [0.93, 9.11, 12.164], [0.757, 1.27, 8.95], [10.086, 7.746, 5.537], [2.122, 8.178, 6.057], [7.726, 1.85, 10.88], [8.817, 5.334, 11.658], [7.41, 8.107, 5.625], [7.438, 3.297, 8.638], [5.17, 2.793, 10.21], [5.612, 6.641, 6.872], [4.851, 7.877, 9.679], [2.404, 7.79, 10.47], [5.364, 5.053, 6.832], [0.508, 3.924, 12.09], [4.527, 2.804, 11.669], [6.166, 9.104, 7.696], [8.04, 3.655, 7.161], [2.938, 3.095, 11.591], [0.122, 5.152, 9.743], [8.777, 8.351, 9.433], [9.86, 1.13, 8.145], [0.365, 0.019, 11.593], [4.642, 1.236, 12.217], [0.922, 2.538, 9.946], [2.357, 2.89, 5.639], [8.23, 9.818, 9.782], [7.459, 6.018, 11.119], [6.804, 4.389, 6.351], [1.392, 2.712, 11.497], [1.598, 4.3, 7.648], [4.286, 9.089, 11.921], [5.981, 8.136, 6.388], [6.747, 10.127, 11.962], [1.528, 5.65, 5.437], [5.216, 10.372, 11.479], [9.491, 1.085, 6.558], [6.1, 3.797, 9.375], [8.904, 10.156, 6.106], [3.611, 9.394, 7.884], [0.962, 7.053, 6.119], [5.14, 3.989, 12.597], [10.258, 8.059, 10.045], [7.813, 7.267, 10.16], [0.78, 0.033, 10.012], [6.532, 5.033, 10.289], [7.978, 0.347, 11.042], [3.934, 7.748, 11.013], [8.875, 8.168, 7.832], [4.966, 9.235, 8.775], [0.256, 5.11, 8.151], [4.089, 6.355, 11.806], [10.366, 5.189, 11.332], [3.306, 9.262, 6.284], [0.942, 7.864, 11.101], [5.124, 10.45, 9.843], [8.444, 2.309, 6.338], [3.191, 8.092, 23.51], [3.16, 1.61, 19.827], [3.187, 2.843, 23.512], [1.11, 4.662, 18.523], [6.689, 10.532, 23.568], [8.375, 7.112, 17.767], [4.936, 2.882, 21.558], [10.327, 9.436, 15.711], [10.189, 6.721, 22.038], [4.939, 4.136, 23.142], [1.44, 9.384, 23.14], [10.226, 6.128, 18.092], [8.438, 9.385, 23.14], [6.475, 9.278, 18.946], [1.604, 8.737, 16.35], [8.06, 2.22, 17.65], [8.438, 2.885, 21.557], [1.439, 4.134, 23.141], [1.582, 2.942, 19.488], [3.19, 10.533, 23.572], [3.635, 9.48, 18.875], [1.44, 5.606, 21.752], [1.435, 2.884, 21.556], [3.189, 5.284, 23.57], [10.188, 8.089, 23.51], [8.436, 8.135, 21.555], [2.257, 2.462, 17.526], [3.113, 11.02, 17.845], [6.687, 8.091, 23.51], [10.189, 5.28, 23.563], [1.138, 10.456, 17.741], [3.191, 11.971, 22.043], [9.764, 10.833, 17.01], [6.689, 2.842, 23.512], [6.689, 6.721, 22.039], [1.438, 7.141, 17.583], [1.959, 7.809, 14.749], [8.306, 8.28, 19.415], [4.932, 2.971, 19.365], [8.438, 10.858, 21.752], [6.689, 11.971, 22.042], [10.19, 10.529, 23.563], [6.69, 5.283, 23.567], [8.356, 3.011, 19.515], [4.937, 8.132, 21.553], [9.962, 7.006, 19.832], [6.754, 1.632, 19.852], [3.255, 4.135, 19.724], [6.717, 6.924, 19.88], [4.939, 5.606, 21.753], [4.938, 9.383, 23.14], [10.21, 2.142, 19.803], [5.037, 11.973, 17.815], [8.439, 4.136, 23.141], [6.838, 10.984, 17.986], [6.644, 5.614, 18.172], [4.939, 10.856, 21.753], [3.336, 6.804, 19.884], [3.142, 5.591, 18.282], [4.835, 8.112, 19.442], [10.19, 11.971, 22.04], [1.443, 10.857, 21.754], [3.189, 6.721, 22.04], [8.438, 5.607, 21.751], [8.863, 10.095, 18.675], [8.887, 4.59, 18.433], [4.953, 6.911, 17.768], [7.188, 4.777, 16.422], [10.317, 2.249, 16.456], [10.189, 2.839, 23.513], [1.438, 8.132, 21.556], [7.743, 10.583, 16.291], [4.88, 4.409, 17.897], [5.005, 4.144, 15.641], [2.667, 4.974, 16.324], [8.187, 2.885, 14.694], [6.626, 4.178, 19.615], [1.407, 3.57, 16.154], [8.668, 3.575, 16.242], [10.254, 4.794, 16.045], [4.752, 5.917, 14.328], [3.236, 10.004, 16.102], [2.712, 11.274, 14.101], [4.467, 7.789, 15.494], [7.79, 11.3, 14.063], [2.038, 2.956, 14.595], [10.318, 7.9, 14.035], [2.438, 5.666, 14.092]]}, "run_times": ["melt and quench of 2 cells with the learned potential PET-MAD, 64 runs (160 atoms): 1,994 to 6,026 s each on 4 vCPUs (AMD EPYC, Intel Xeon).", "r²SCAN relaxation, 127 runs (160 atoms): 106 to 1,113 s each on 16 vCPUs (AMD EPYC, Intel Xeon).", "HSE06 single point, 4 runs (160 atoms): 590 to 739 s each on 16 vCPUs (AMD EPYC, Intel Xeon)."]}